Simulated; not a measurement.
{"formula": "Li2(BF4)F", "space_group": "I4_1/amd", "property": "effective masses", "method": {"name": "r²SCAN without spin–orbit coupling or phonons, as the bare bands' conductivity masses, averaged over each edge's carriers at 300 K", "program": "The DFT code and BoltzTraP2 26.3.1", "known_error": "We have no test on bands as narrow as its holes', whose masses depend strongly on the functional, and whose real carriers often hop as small polarons, while in our tests the electrons' masses of 12 semiconductors were 8% off HSE06's."}, "notes": ["A carrier's mass is the harmonic mean over directions.", "The distance to the next band is the least at one k-point, among the states within 0.1 eV of the edge.", "Coordinates of k are in the reciprocal axes of the conventional cell.", "The remaining notes are on the crystal's structure and ground state.", "The gap of a halide in r²SCAN is typically 25 to 35% too narrow, by our tests."], "structure": {"origin_choice": 2, "cell": {"a": 5.171, "c": 11.841}, "sites": [["Li", "8c", 0, 0, 0], ["B", "4b", 0, 0.25, 0.375], ["F", "4a", 0, 0.75, 0.125], ["F", "16h", 0, 0.0275, 0.3079]], "relaxed_in": "r²SCAN", "starting_structure": "a calculated one from the Materials Project"}, "values": {"electron_mass_mₑ": 0.72, "electron_masses_by_direction_mₑ": {"in the ab plane": 0.71, "along c": 0.74}, "electron_density_of_states_mass_mₑ": 0.71, "effective_density_of_conduction_states_at_300_K_per_cm3": 1.5e+19, "conduction_bottom_at": "Γ", "distance_to_the_next_conduction_band_eV": 2.87, "hole_mass_mₑ": 30, "hole_masses_by_direction_mₑ": {"in the ab plane": 30, "along c": 28}, "hole_density_of_states_mass_mₑ": 35, "effective_density_of_valence_states_at_300_K_per_cm3": 5.3e+21, "valence_top_at": "zone-boundary point k = (0, 0, 1)", "distance_to_the_next_valence_band_eV": 0.0}, "ground_state": {"method": "r²SCAN", "program": "dft", "energy_above_hull_meV_per_atom": 29, "magnetic_order": "none"}, "notes_on_the_results": {"notes": ["Two bands meet at the valence top."]}, "run_times": {"this_property": ["r²SCAN single point with band energies, 3 runs (16 atoms, 75 k-points): from 6 s (bands at 1 k-point) to 13 s (bands at 50 k-points) on 4 vCPUs (AMD EPYC), summing to 28 s.", "r²SCAN single point with band energies, 3 runs (16 atoms, 75 k-points): from 6 s to 14 s (both of those: bands at 320 k-points) on 16 vCPUs (AMD EPYC), summing to 28 s.", "BoltzTraP2, band interpolation and Boltzmann transport (16 atoms, 7 bands, 229 irreducible k-points): 8 s on 4 vCPUs (AMD EPYC).", "Together these used 9.9 vCPU-minutes."]}}